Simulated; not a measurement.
{"material": "amorphous Y₃₉Si₃₃Al₂₈ oxide", "nominal_atomic_percent": {"Al": 10.51, "O": 62.48, "Si": 12.38, "Y": 14.63}, "how_its_cells_were_made": "The learned potential PET-MAD-S 1.6 cooled 6 melts of about 98 atoms (starting temperature 3800 to 4300 K) at 84 to 94 K/ps, with its pressure corrected to DFT's, to 45% of their starting temperature, and then to 300 K in a few ps. VASP, in r²SCAN+rVV10 without spin, then relaxed each glass's atoms and volume at 0 K. Springs kept the hot anions from pairing. So fast a quench leaves more disorder than a real glass has, and the composition may really crystallise or unmix.", "cell": "Number 4 of 6. One cell's values scatter about the glass's.", "atoms_in_the_cell": {"Al": 10, "O": 60, "Si": 12, "Y": 14}, "structure": {"method": "A learned potential's quench, last relaxed in r²SCAN+rVV10 by our DFT code.", "cubic_cell_side_angstrom": 10.772, "positions_angstrom": {"Al": [[8.24, 5.68, 8.67], [4.56, 1.02, 3.56], [4.72, 10.02, 1.12], [4.4, 9.37, 8.4], [7.85, 1.69, 0.71], [9.91, 2.99, 5.62], [3.61, 5.95, 4.95], [4.79, 3.32, 5.35], [1.0, 9.69, 5.98], [0.03, 9.99, 3.57]], "O": [[3.81, 0.07, 4.86], [2.52, 6.6, 0.25], [7.6, 1.34, 2.36], [1.57, 1.45, 0.52], [9.03, 4.72, 2.51], [3.08, 5.54, 6.55], [4.08, 4.46, 4.23], [5.56, 2.31, 4.14], [9.42, 9.13, 3.01], [6.74, 7.72, 2.85], [7.99, 8.51, 9.57], [5.47, 4.8, 1.19], [9.65, 1.57, 6.67], [7.72, 0.17, 5.18], [9.66, 6.64, 8.28], [8.01, 0.38, 10.25], [1.78, 0.38, 6.49], [0.3, 0.25, 9.27], [5.03, 4.05, 9.34], [8.32, 4.0, 8.15], [3.37, 8.93, 9.75], [4.31, 8.18, 1.35], [7.44, 7.93, 5.18], [0.51, 2.76, 9.11], [2.29, 4.03, 0.35], [2.51, 6.75, 3.85], [5.21, 10.33, 2.84], [8.14, 3.43, 5.71], [1.47, 9.21, 4.33], [6.02, 10.0, 8.91], [2.77, 1.74, 8.94], [0.34, 6.96, 2.32], [0.81, 8.43, 7.15], [6.97, 1.93, 7.8], [6.64, 2.72, 10.73], [1.77, 5.36, 8.8], [6.48, 9.41, 0.72], [4.95, 6.89, 10.0], [5.79, 4.01, 6.63], [0.33, 3.98, 6.43], [3.58, 2.34, 6.24], [9.35, 2.45, 0.34], [8.8, 10.01, 7.45], [9.85, 2.66, 3.92], [6.95, 6.38, 7.71], [4.84, 7.2, 4.67], [10.26, 10.3, 5.28], [6.99, 5.53, 4.16], [4.75, 0.66, 0.15], [2.88, 10.14, 1.78], [4.87, 8.09, 7.37], [7.3, 5.33, 10.2], [8.86, 7.04, 1.13], [0.73, 0.61, 2.74], [0.21, 8.18, 10.72], [0.13, 5.5, 0.2], [4.2, 0.09, 7.49], [1.46, 4.6, 2.94], [3.2, 1.79, 2.6], [0.03, 6.24, 4.71]], "Si": [[3.32, 0.7, 6.29], [10.43, 6.98, 0.8], [6.11, 4.24, 10.56], [3.69, 7.65, 10.69], [6.41, 7.01, 4.29], [1.07, 6.06, 3.48], [1.68, 5.32, 10.41], [7.15, 9.8, 10.06], [2.08, 0.76, 1.88], [7.25, 3.34, 7.07], [9.0, 0.17, 6.12], [1.34, 1.45, 9.67]], "Y": [[9.25, 1.88, 8.92], [10.56, 3.35, 1.92], [7.69, 3.35, 3.56], [4.87, 5.92, 7.98], [3.45, 8.82, 3.53], [7.08, 8.47, 7.28], [3.54, 4.0, 2.08], [5.07, 1.65, 9.14], [7.47, 10.05, 3.22], [0.56, 6.23, 6.96], [8.97, 6.77, 3.37], [2.02, 3.45, 7.64], [6.68, 7.09, 0.73], [10.26, 8.94, 8.91]]}}, "density": {"method": "The volume that VASP's r²SCAN+rVV10 gave after the learned potential's quench.", "known_error": "It was 4% from the measured density (root mean square) in 45 oxide glasses and dense films.", "g_per_cm3": 3.74}, "thermal_conductivity": {"method": "Calculated by the harmonic theory of Allen and Feldman, in r²SCAN+rVV10 without spin, by our plane-wave PAW DFT code. That relaxed the cell's atoms again at its volume, to 0.003 eV/Å, and found its force constants by perturbation theory, at 500 eV and Γ. They were interpolated to 4×4×4 wavevectors, with the long-ranged forces of the Born charges. A mode's diffusivity sums its couplings to the others by the heat flux, and we gave that sum's delta function a Gaussian's standard deviation of 1.3 meV, which is four spacings of the lower half of the modes. The modes have Bose–Einstein statistics, and the structure is frozen at every temperature. Anharmonicity, the long free paths of sound waves, any electrons' heat and a film's interfaces are left out.", "known_error": "It usually reads low, and it failed its check on films. For about 55 bulk oxide glasses at room temperature, it gave a median 0.8 of the measured value, and 0.65 to 1.1 for eight in ten. About a quarter of those were measured as diffusivities, which we multiplied by our own heat capacities. For 19 oxide and nitride films the median was 0.8 too, but that range was 0.5 to 1.6, and it predicted the changes between one laboratory's films no better than assuming none. In–Zn and In–Ga–Zn oxides read 0.45 to 0.75, and no oxide of Hf or Zr could be checked. Other temperatures are nearly unchecked, and the cold values can be much lower still, as Si₃N₄'s was at 100 K.", "at_300_k_w_per_m_k": 0.81, "along_x_y_and_z_at_300_k_w_per_m_k": [0.765, 0.85, 0.815], "by_temperature_w_per_m_k": {"100 K": 0.427, "150 K": 0.582, "200 K": 0.686, "250 K": 0.758, "300 K": 0.81, "400 K": 0.878, "500 K": 0.918, "600 K": 0.943}}, "dielectric_response": {"method": "Perturbation theory in r²SCAN+rVV10 by our DFT code, on a shifted 2×2×2 mesh, with the ions' part from the harmonic modes at Γ. One soft mode can dominate that part in a cell.", "known_error": "These weren't themselves checked against measurements. In 356 oxide cells both constants were a median 2% above those of a method in VASP, whose static constant erred by about 25% against measured oxides. That one was 1.6 to 1.8 times too high for five of nine films with much La or Zr, and only 0.4 to 0.6 of the four highest measured constants, those of Nb₂O₅, SrTa₂O₆, LaLuO₃ and a bismuth borate.", "electronic_dielectric_constant": 3.01, "static_dielectric_constant": 9.66, "mean_born_charges_e": {"Al": 2.7, "O": -1.93, "Si": 3.18, "Y": 3.64}}, "run_times": ["r²SCAN+rVV10 relaxation, perturbation theory with a field and Allen–Feldman sums in our DFT code (96 atoms): 437 s on 16 vCPUs (AMD EPYC)."]}